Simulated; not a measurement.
{"material": "amorphous SiO₂/largely crystalline HfO₂ with an oxide layer of 50% Al and 50% Mg, at 3.6×10¹⁴ cations/cm²", "family": "thinner and thicker dipole layers between amorphous silica and largely crystalline hafnia", "design": {"dopant": "Mg", "codopant": "Al", "share": 50, "cations": 4}, "added_cations_1e14_per_cm2": {"Al": 1.81, "Mg": 1.81}, "method": "Learned potentials made this structure. NEP89 quenched the two films, and PET-MAD relaxed them, and then, with every mass set to 25 u, melted the middle of the stack at 5000 K, held it at 3200 K for 4.5 ps, cooled it to 1400 K in 9 ps and then to 100 K, and relaxed it. r²SCAN at 500 eV (PAW, Γ point, dipole correction) then relaxed it for up to 12 steps, towards 0.12 eV/Å. Atoms tagged 0 stayed where the potentials put them, and those tagged 2 moved as one body. The undoped stacks' and crystalline oxides' values were calculated beforehand in the DFT code, with the same PAW files. A threshold shift is the vacuum step of a blank, which is the same stack with a layer of HfO₂, less this stack's. The blank's layer has as many cations as this one. What HSE06 adds to the blank is taken from a blank with eight. No cell was tested for whether bonds still join the silica to the hafnia.", "check_against_measurements": "At this dose the method failed its check. With La, Al and Y, mean shifts from the blank were 0.165 V off, where predicting no shift gives 0.166, though the three came out in the measured order. From the stack with no layer, which wasn't the check's zero, they were 0.05 V off. The measured values were interpolated or scaled from other doses, and the other elements and quantities are unchecked at this one. Measured with Al alone, in other stacks: +40 mV for each 10¹⁴/cm² (Suarez-Segovia et al., IEEE Electron Device Letters), and +0.12 V for 0.56 nm of its oxide (Zheng et al., IEEE Transactions on Electron Devices, 2022). Measured with Mg alone, in other stacks: −0.2 V (Ritzenthaler et al., ICICDT 2015) and −0.5 V (Sato et al., VLSI Symposium 2008), both at unknown doses.", "limits": "There is no silicon channel, gate metal or fixed charge, and the layer was put at the interface by hand. The potentials have no explicit long-range electrostatics. PET-MAD's energies favour large dipoles more than r²SCAN's do, so it probably exaggerates differences between layers. The slab's free faces can set its gap. The melt's height is fixed by an assumed volume for each oxide, which the added thickness mostly repeats.", "note": "This is one small glass. Its step scatters from glass to glass by 0.6 to 1.2 V, depending on the layer, so only the mean of many is a prediction. A state's shares are as the DFT code divides it among the atoms, and another division would give other shares.", "zero_of_the_shifts": "The blank only adds HfO₂ to HfO₂, which should shift nothing, yet its vacuum step lies 0.21 ± 0.05 V from that of the stack with no layer, for an unknown cause. So the zero of these shifts is unsure by about that much, and those from the blank were mostly more negative than the measured ones. This layer's mean shift is negative from the blank and positive from the stack with no layer, so the calculation doesn't show which way it moves a threshold.", "threshold_shift_of_all_cells_V": {"mean": -0.054, "standard_error": 0.075, "cells": 126, "mean_from_the_stack_with_no_layer": 0.156}, "r2SCAN": {"vacuum_step_hafnia_less_silica_eV": -1.528, "slab_gap_eV": 3.335, "highest_filled_state_shares": {"O": 0.93, "Si": 0.0, "Hf": 0.0, "Al": 0.03, "Mg": 0.03}, "lowest_empty_state_shares": {"O": 0.41, "Si": 0.0, "Hf": 0.58, "Al": 0.0, "Mg": 0.0}, "threshold_shift_V": 0.865, "largest_force_left_eV_per_angstrom": 0.088, "dopants": {"Al": {"effective_coordination_number": 3.89, "oxygen_bond_angstrom": 1.758, "share_of_its_oxygens_on_Si": 0.38, "share_of_its_oxygens_on_Hf": 0.5}, "Mg": {"effective_coordination_number": 3.63, "oxygen_bond_angstrom": 2.007, "share_of_its_oxygens_on_Si": 0.5, "share_of_its_oxygens_on_Hf": 0.75}}, "Si_O_Si_bridges": 41, "oxygens_on_one_Si": 14, "O_O_bonds": 0}, "structure_from_the_learned_potentials": {"cell_angstrom": [10.5, 10.5, 27.0], "elements": "O Si Si O Si Si O O O O O O O O Si Si O Si O O Si O Si O O O O O O O O O Si Si Si Si O Si O O O O O O O O O Si Si Si O O Si O Si Si Si O O Si O Si O O O O O O O O Si O O O O Hf O Hf Hf O O Hf O O Hf O O O O O O O O O Hf O O O O Hf Hf O Hf Hf Hf O O Hf O Hf O O Hf Hf Hf O Hf O Hf Hf O Hf O O O O O O O O O O O O Hf O O Hf O O Hf Hf O O Al O Al Mg Mg O O O O", "tags": "001111010100100111101010100001111000001110011111100001000101111000001001212112212111211222221112121212211222212222211212111111122121111222211212111111111", "positions_angstrom": [[3.792, 8.636, 7.499], [7.759, 6.128, 5.766], [8.937, 2.151, 9.235], [3.165, 8.17, 11.718], [0.651, 8.32, 8.878], [10.376, 9.943, 11.51], [2.529, 9.743, 5.57], [4.173, 4.887, 9.662], [0.84, 8.974, 7.373], [9.915, 7.281, 8.802], [9.82, 1.981, 7.901], [0.315, 0.647, 5.881], [2.128, 7.788, 9.364], [5.934, 2.507, 5.475], [5.158, 8.145, 8.24], [7.858, 0.478, 11.089], [7.934, 6.758, 11.92], [3.151, 1.022, 8.946], [2.307, 6.72, 13.955], [5.305, 6.587, 7.858], [5.392, 9.815, 17.135], [7.894, 6.068, 7.377], [4.798, 4.387, 11.102], [7.062, 10.428, 5.43], [7.382, 2.752, 9.43], [6.581, 5.103, 5.318], [7.075, 1.338, 7.628], [5.059, 8.904, 5.192], [7.426, 7.683, 5.357], [4.829, 8.284, 9.793], [0.426, 1.041, 11.578], [6.395, 0.496, 10.241], [7.907, 5.261, 11.242], [0.003, 4.905, 5.905], [1.467, 10.311, 6.654], [2.9, 5.617, 5.699], [6.392, 8.9, 7.497], [5.436, 4.038, 5.783], [4.74, 2.803, 11.378], [3.801, 5.106, 12.216], [8.755, 4.391, 12.358], [0.161, 3.307, 5.751], [8.515, 2.015, 5.579], [8.924, 2.518, 14.636], [0.636, 9.316, 12.795], [0.335, 9.372, 10.08], [2.345, 2.168, 9.807], [8.304, 7.028, 13.463], [6.211, 1.535, 8.971], [7.073, 1.446, 6.009], [10.377, 5.223, 7.504], [4.625, 1.343, 8.207], [3.629, 8.592, 5.863], [8.618, 5.264, 9.763], [6.535, 8.962, 5.858], [9.963, 1.967, 6.281], [4.356, 5.309, 8.123], [10.08, 2.926, 10.143], [9.2, 5.596, 5.184], [1.035, 2.368, 10.703], [3.159, 10.236, 9.931], [3.264, 8.635, 10.206], [8.828, 0.636, 9.755], [1.372, 5.433, 5.231], [4.016, 4.548, 5.112], [2.956, 5.472, 7.324], [5.168, 4.098, 7.398], [2.117, 0.875, 7.728], [5.848, 6.388, 16.465], [3.246, 7.139, 5.291], [9.157, 5.873, 8.356], [5.695, 0.366, 12.976], [4.175, 7.509, 21.888], [9.886, 6.978, 13.728], [0.678, 10.323, 21.843], [4.168, 2.568, 16.075], [3.604, 6.486, 17.673], [0.677, 3.704, 20.353], [4.178, 8.955, 20.366], [2.455, 8.32, 15.866], [5.93, 5.118, 19.872], [2.402, 4.738, 17.616], [9.445, 4.463, 16.152], [4.255, 9.102, 18.135], [4.177, 3.703, 20.356], [7.659, 5.991, 14.587], [0.84, 2.964, 14.288], [5.929, 10.368, 19.882], [0.676, 5.069, 21.828], [7.675, 10.323, 21.843], [7.679, 5.07, 21.828], [2.428, 5.117, 19.872], [4.942, 0.822, 16.758], [8.745, 9.724, 11.729], [2.344, 8.049, 17.8], [7.675, 2.265, 21.884], [7.106, 9.487, 17.388], [7.675, 7.51, 21.887], [5.362, 8.846, 15.769], [5.926, 6.365, 21.458], [7.216, 7.732, 15.998], [4.175, 2.263, 21.886], [0.677, 8.957, 20.369], [0.118, 2.792, 16.117], [7.519, 3.934, 14.841], [2.428, 2.589, 20.071], [9.427, 7.842, 20.077], [7.677, 8.956, 20.367], [9.426, 10.369, 19.887], [3.894, 6.829, 15.463], [5.926, 7.842, 20.075], [2.426, 10.37, 19.884], [9.426, 6.364, 21.458], [9.425, 1.122, 21.467], [2.427, 6.365, 21.458], [6.039, 3.564, 16.24], [9.588, 5.51, 17.807], [0.677, 2.265, 21.883], [9.507, 9.81, 17.38], [5.926, 1.118, 21.465], [2.228, 2.812, 16.631], [0.8, 8.151, 14.339], [3.417, 4.869, 15.716], [9.968, 1.098, 16.947], [1.023, 6.384, 17.552], [1.245, 3.401, 11.896], [6.367, 3.258, 13.546], [9.426, 2.59, 20.073], [4.181, 10.321, 21.84], [7.563, 8.375, 14.077], [4.178, 5.069, 21.829], [6.331, 4.935, 11.116], [0.634, 9.049, 18.265], [10.035, 9.003, 15.711], [5.885, 4.901, 17.772], [9.428, 5.117, 19.871], [5.925, 2.59, 20.072], [7.676, 3.704, 20.354], [2.428, 7.843, 20.076], [4.212, 3.79, 18.182], [9.785, 2.75, 12.805], [2.427, 1.12, 21.466], [7.729, 4.397, 18.233], [0.677, 7.509, 21.887], [3.53, 6.791, 12.666], [3.911, 2.404, 14.141], [5.269, 2.02, 12.922], [2.515, 3.686, 13.403], [5.697, 9.147, 13.676], [0.549, 3.914, 18.162], [4.84, 7.297, 13.748], [8.224, 1.703, 12.053], [8.592, 7.206, 17.33]]}, "structure_after_r2SCAN": {"cell_angstrom": [10.5, 10.5, 27.0], "elements": "O Si Si O Si Si O O O O O O O O Si Si O Si O O Si O Si O O O O O O O O O Si Si Si Si O Si O O O O O O O O O Si Si Si O O Si O Si Si Si O O Si O Si O O O O O O O O Si O O O O Hf O Hf Hf O O Hf O O Hf O O O O O O O O O Hf O O O O Hf Hf O Hf Hf Hf O O Hf O Hf O O Hf Hf Hf O Hf O Hf Hf O Hf O O O O O O O O O O O O Hf O O Hf O O Hf Hf O O Al O Al Mg Mg O O O O", "tags": "001111010100100111101010100001111000001110011111100001000101111000001001212112212111211222221112121212211222212222211212111111122121111222211212111111111", "positions_angstrom": [[3.792, 8.636, 7.499], [7.759, 6.128, 5.766], [8.886, 2.214, 9.197], [3.18, 8.326, 11.728], [0.627, 8.35, 8.878], [10.306, 10.052, 11.433], [2.529, 9.743, 5.57], [4.084, 4.946, 9.651], [0.84, 8.974, 7.373], [9.924, 7.278, 8.802], [9.82, 1.981, 7.901], [0.315, 0.647, 5.881], [2.1, 7.853, 9.407], [5.934, 2.507, 5.475], [5.158, 8.145, 8.24], [7.795, 0.573, 11.086], [7.793, 6.915, 11.845], [3.13, 1.082, 8.945], [2.149, 6.848, 13.876], [5.305, 6.587, 7.858], [5.131, 10.097, 17.024], [7.894, 6.068, 7.377], [4.707, 4.487, 11.09], [7.062, 10.428, 5.43], [7.326, 2.81, 9.382], [6.581, 5.103, 5.318], [7.075, 1.338, 7.628], [5.059, 8.904, 5.192], [7.426, 7.683, 5.357], [4.815, 8.32, 9.787], [0.359, 1.141, 11.533], [6.35, 0.558, 10.233], [7.798, 5.4, 11.207], [0.003, 4.905, 5.905], [1.467, 10.311, 6.654], [2.9, 5.617, 5.699], [6.392, 8.9, 7.497], [5.436, 4.038, 5.783], [4.631, 2.905, 11.325], [3.708, 5.221, 12.191], [8.608, 4.548, 12.355], [0.161, 3.307, 5.751], [8.515, 2.015, 5.579], [8.738, 2.732, 14.582], [0.601, 9.402, 12.684], [0.252, 9.455, 10.01], [2.278, 2.227, 9.776], [8.101, 7.227, 13.397], [6.184, 1.569, 8.946], [7.073, 1.446, 6.009], [10.377, 5.223, 7.504], [4.625, 1.343, 8.207], [3.629, 8.592, 5.863], [8.565, 5.327, 9.766], [6.535, 8.962, 5.858], [9.963, 1.967, 6.281], [4.356, 5.309, 8.123], [10.003, 3.02, 10.107], [9.2, 5.596, 5.184], [0.963, 2.459, 10.666], [3.151, 10.309, 9.934], [3.259, 8.714, 10.195], [8.781, 0.72, 9.768], [1.372, 5.433, 5.231], [4.016, 4.548, 5.112], [2.956, 5.472, 7.324], [5.168, 4.098, 7.398], [2.117, 0.875, 7.728], [5.608, 6.661, 16.4], [3.246, 7.139, 5.291], [9.157, 5.873, 8.356], [5.533, 0.535, 12.925], [3.869, 7.902, 21.773], [9.672, 7.166, 13.718], [0.371, 10.717, 21.728], [3.92, 2.845, 16.002], [3.331, 6.775, 17.568], [0.371, 4.097, 20.238], [3.871, 9.348, 20.251], [2.247, 8.563, 15.741], [5.623, 5.512, 19.757], [2.127, 5.02, 17.519], [9.17, 4.734, 16.054], [3.964, 9.412, 18.008], [3.87, 4.096, 20.241], [7.395, 6.208, 14.493], [0.656, 3.208, 14.245], [5.623, 10.762, 19.767], [0.37, 5.462, 21.714], [7.368, 10.716, 21.728], [7.373, 5.463, 21.714], [2.121, 5.511, 19.758], [4.701, 1.11, 16.669], [8.688, 9.828, 11.725], [2.065, 8.345, 17.678], [7.368, 2.658, 21.769], [6.818, 9.751, 17.306], [7.368, 7.903, 21.772], [5.11, 9.128, 15.658], [5.62, 6.758, 21.344], [6.935, 8.008, 15.878], [3.869, 2.656, 21.772], [0.371, 9.35, 20.254], [-0.135, 3.058, 16.054], [7.322, 4.15, 14.764], [2.121, 2.982, 19.956], [9.121, 8.236, 19.962], [7.37, 9.35, 20.252], [9.119, 10.762, 19.772], [3.675, 7.048, 15.406], [5.62, 8.235, 19.961], [2.12, 10.763, 19.769], [9.12, 6.757, 21.344], [9.119, 1.515, 21.353], [2.12, 6.758, 21.344], [5.801, 3.824, 16.156], [9.312, 5.834, 17.671], [0.37, 2.659, 21.768], [9.266, 10.05, 17.205], [5.62, 1.511, 21.35], [1.966, 3.099, 16.572], [0.637, 8.311, 14.265], [3.239, 5.082, 15.663], [9.696, 1.371, 16.863], [0.756, 6.68, 17.383], [1.148, 3.517, 11.841], [6.181, 3.42, 13.494], [9.12, 2.983, 19.958], [3.874, 10.714, 21.725], [7.358, 8.592, 13.973], [3.872, 5.462, 21.714], [6.232, 5.049, 11.072], [0.372, 9.361, 18.153], [9.935, 9.338, 15.549], [5.6, 5.169, 17.662], [9.121, 5.511, 19.756], [5.619, 2.983, 19.957], [7.369, 4.098, 20.239], [2.121, 8.237, 19.961], [3.924, 4.092, 18.104], [9.654, 2.911, 12.758], [2.12, 1.513, 21.351], [7.456, 4.75, 18.126], [0.37, 7.903, 21.772], [3.424, 6.899, 12.633], [3.715, 2.598, 14.079], [5.099, 2.171, 12.891], [2.346, 3.891, 13.35], [5.452, 9.309, 13.551], [0.249, 4.245, 18.052], [4.711, 7.419, 13.736], [8.126, 1.807, 12.05], [8.406, 7.583, 17.143]]}, "run_times": ["melt and quench of 2 cells with the learned potential PET-MAD, 64 runs (153 atoms): 1,910 to 5,342 s each on 4 vCPUs (AMD EPYC, Intel Xeon).", "r²SCAN relaxation, 128 runs (153 atoms): 105 to 599 s each on 16 vCPUs (AMD EPYC, Intel Xeon).", "HSE06 single point, 3 runs (153 atoms): 315 to 392 s each on 16 vCPUs (AMD EPYC)."]}